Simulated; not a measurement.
{"formula": "Tl2CuHgBr6", "space_group": "C2/m", "property": "Bader charges", "method": {"name": "r²SCAN+U+rVV10 (U = 3 eV on Cu), with Bader's analysis of the density", "program": "our DFT code", "known_error": "In our tests on over 100 crystals, our DFT code's and VASP's mean charges of an element differed by 0.01 e in the median, and by about 0.3 e at most, in perchlorates, where our DFT code's match a calculation with all the electrons."}, "notes": ["Sites are numbered by element in the order of the structure's list, and are given only where an element's atoms differ by 0.05 e or more.", "A Bader charge is not an oxidation state: in a salt it's usually smaller, and in an alloy it also counts how the atoms share the space.", "Our own script averages the atoms' charges, and gives any maximum of the density on a bond between two like atoms of a non-metal or metalloid to those atoms.", "The values leave out spin–orbit coupling.", "The remaining notes are on the crystal's structure and ground state.", "In our tests on five chlorides and bromides, the gap in r²SCAN with a U was up to 1.5 eV too narrow.", "r²SCAN+U+rVV10 can choose the wrong magnetic order, or give one to a crystal that really has none.", "Where Cu is beyond divalent, the gap and the moments can be false: r²SCAN with a U gave both to LaCuO₃, whose films are paramagnetic metals (Wang et al., arXiv:2504.07369, 2025)."], "values": {"mean_charges_e": {"Tl": 0.72, "Cu": 0.79, "Hg": 0.7, "Br": -0.49}, "charges_of_unlike_sites_e": {"Br1": -0.4, "Br2": -0.53}, "mean_basin_volumes_Å3": {"Tl": 32.2, "Cu": 12.5, "Hg": 23.8, "Br": 33.8}}, "structure": {"cell": {"a": 12.026, "b": 7.21, "c": 8.171, "beta": 120.27}, "sites": [["Tl", "4i", 0.2805, 0, 0.7929], ["Cu", "2a", 0, 0, 0], ["Hg", "2d", 0, 0.5, 0.5], ["Br", "4i", 0.2634, 0, 0.3609], ["Br", "8j", 0.0507, 0.2371, 0.8359]], "relaxed_in": "r²SCAN+U+rVV10 (U = 3 eV on Cu)", "starting_structure": "a calculated one from the Alexandria database"}, "ground_state": {"method": "r²SCAN+U+rVV10", "program": "our DFT code", "energy_above_hull_meV_per_atom": 28, "magnetic_order": "antiferromagnetic"}, "run_times": {"this_property": ["Our DFT code, r²SCAN+U+rVV10 single point with Bader charges (20 atoms, 72 k-points, spin-polarised): 74 s on 16 vCPUs (Intel Xeon)."]}}